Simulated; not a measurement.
{"formula": "C14H8Se2", "space_group": "P2_1/c", "property": "relaxed structure and formation energy", "method": {"name": "r²SCAN+rVV10", "program": "dft", "known_error": "On molecular and organic crystals with hydrogen in our tests, none with a Hubbard U, it put 14 formation energies 0.1 eV per atom below their measured enthalpies, and made volumes 5% too small, on average. Its competing phases and elements may have used any of our builds. Put on one zero, their energies agreed within 0.13 meV per atom in nine of ten, but about one magnetic run in fifty ended in another state."}, "notes": ["The hull is built from a list of measured and predicted phases of these elements, in the same method. Most of those were relaxed by a learned potential and then loosely by DFT, which in a few left the potential's cell as it was.", "The formation energy leaves out zero-point energy, which matters with so much hydrogen.", "The cohesive energy is relative to free atoms, and not to free molecules.", "An organic compound can lie far above the hull and still keep, since its bonds change only over high barriers.", "The groups are judged by their atoms' distances, and leave out bonds to metals.", "A label such as C1 counts that element's sites, in the structure's order.", "Our list of phases has no other structure of this formula, so none was compared.", "In a crystal of molecules, the gap in r²SCAN+rVV10 was typically 35 to 45% narrower than by G₀W₀ in our tests."], "structure": {"cell": {"a": 11.854, "b": 5.98, "c": 8.134, "beta": 108.32}, "sites": [["C", "4e", 0.0267, 0.0902, 0.4751], ["C", "4e", 0.1533, 0.0872, 0.523], ["C", "4e", 0.2024, 0.6068, 0.1188], ["C", "4e", 0.2302, 0.2408, 0.483], ["C", "4e", 0.3239, 0.6474, 0.1734], ["C", "4e", 0.3513, 0.199, 0.5358], ["C", "4e", 0.398, 0.0058, 0.6305], ["H", "4e", 0.1944, 0.1097, 0.9095], ["H", "4e", 0.3595, 0.7031, 0.7468], ["H", "4e", 0.4102, 0.1834, 0.0022], ["H", "4e", 0.4927, 0.5271, 0.1696], ["Se", "4e", 0.0855, 0.7027, 0.6544]], "relaxed_in": "r²SCAN+rVV10", "before_relaxation": {"source": "a measured one from the Crystallography Open Database", "space_group": "P2_1/c", "cell": {"a": 12.037, "b": 6.025, "c": 8.42, "beta": 108.45}, "sites": [["C", "4e", 0.0263, 0.0866, 0.4736], ["C", "4e", 0.152, 0.0827, 0.5209], ["C", "4e", 0.1997, 0.6046, 0.118], ["C", "4e", 0.2272, 0.2319, 0.4786], ["C", "4e", 0.3199, 0.6441, 0.1731], ["C", "4e", 0.3462, 0.1924, 0.5345], ["C", "4e", 0.392, 0.0062, 0.6293], ["H", "4e", 0.197, 0.149, 0.92], ["H", "4e", 0.343, 0.727, 0.757], ["H", "4e", 0.389, 0.222, 0.008], ["H", "4e", 0.469, 0.523, 0.169], ["Se", "4e", 0.0843, 0.7106, 0.6568]]}}, "values": {"formation_energy_eV_per_atom": 0.099, "energy_above_hull_meV_per_atom": 206, "cohesive_energy_eV_per_atom": 5.4, "band_gap_eV": 2.54, "gap_is_direct": true, "least_direct_gap_eV": 2.54, "density_g_per_cm3": 2.03, "volume_Å3_per_atom": 11.4, "magnetic_order": "none", "covalent_groups_of_non_metals_per_formula_unit": {"C14H8Se2": 1}, "dimensions_of_bonding": 0, "is_polar": false, "nearest_neighbours_Å": {"C–H": 1.08, "C–C": 1.38, "C–Se": 1.88}, "neighbours": {"C1 and C3": "2 C at 1.38 to 1.43 Å (117 to 122° apart) and 1 Se at 1.88 to 1.89 Å", "C2": "3 C (1 at 1.40, 1 at 1.42 and 1 at 1.43 Å)", "C4, C5, C6 and C7": "1 H at 1.08 to 1.09 Å and 2 C at 1.39 to 1.40 Å (C–C–C 119 to 121°)", "H1, H2, H3 and H4": "1 C at 1.08 to 1.09 Å", "Se": "2 C at 1.88 and 1.89 Å (87° apart)"}, "lowest_mixture_of_other_formulas": [{"formula": "C", "share_of_atoms": 0.5}, {"formula": "CH4", "space_group": "I-43m", "share_of_atoms": 0.417, "formation_energy_eV_per_atom": -0.258, "structure_is_from": "the Materials Project"}, {"formula": "Se", "share_of_atoms": 0.083}], "energy_above_that_mixture_meV_per_atom": 206}, "measured": ["Measured at 298 K: a = 12.037 Å, b = 6.025 Å, c = 8.420 Å and β = 108.45° (Journal of the American Chemical Society, 2006; COD 4110435). The relaxed volume is 5.5% smaller. In the measured cell, the relaxed fractional coordinates put every atom but H within 0.08 Å of its measured place, and every H within 0.36 Å. A measured place of H is often rough, above all where it was found with X-rays, which hardly see H and put it too near the atom that it is bonded to.", "Measured: volume 12.07 Å³/atom (298 K, diffraction)."], "notes_on_the_results": {"notes": ["DFT reaches this structure both by itself and after a learned potential has taken the relaxation's first steps. No distortion of lower symmetry was looked for, except any that an order of spins or orbitals brings, so the crystal may be unstable against one.", "Its volume ends 6% smaller than in the measured structure from which it began. The calculation leaves out thermal and zero-point expansion.", "The strongest bonds, judged by their lengths, form separate C₁₄H₈Se₂ groups, and the shortest contact between those is H–H at 2.16 Å. Between atoms other than H it is C–Se at 3.34 Å.", "The formation energy is relative to graphite, H₂ molecules and trigonal Se.", "No moments survive from a start with parallel spins.", "The band gap is direct, at Γ."]}, "run_times": {"relaxation_and_ground_state": ["The learned potential PET-MAD, first guess at the structure, which DFT may not use (48 atoms): 16 s on 4 vCPUs (Intel Xeon).", "r²SCAN+rVV10 single point, 2 runs (48 atoms, 18 k-points, spin-polarised): 10 to 14 s each on 16 vCPUs (AMD EPYC).", "r²SCAN+rVV10 relaxation, 5 runs (48 atoms): from 9 s (18 k-points, 2 steps) to 23 s (18 k-points, 12 steps) on 16 vCPUs, summing to 78 s.", "r²SCAN+rVV10 single point with band energies, 3 runs (48 atoms, 18 k-points): from 8 s (bands at 8 k-points) to 17 s (bands at 53 k-points) on 16 vCPUs, summing to 34 s.", "Together these used 37 vCPU-minutes."]}}